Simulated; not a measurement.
{"series": "On GaF₃(01-12) at its fivefold site, a reagent hands one Cl to one Ga atom that has 1 already, and leaves with one of the surface's halogen atoms", "what_changes": "the reagent", "about": "These values are gathered from the members' own records, and the series may have further members that aren't given here. A pair of members is compared in the methods that have both. The methods disagree on it if two put it in opposite orders, each by more than any stated margin, and it's otherwise too close to tell if one is within that margin. Signs are counted likewise. A percentage is null where the mean size is within the margin. Agreement between methods doesn't show that they're right.", "quantities": [{"quantity": "the adsorption energy, in eV", "methods_and_checks": ["A model of a step in thermal atomic layer etching. Materials and reagents are varied systematically, so this pair needn't be a known or workable etch. A star marks what is bound to the surface. Each gas is the one written molecule, though some would condense or form dimers, as those of Al and Ga do strongly. Plane-wave PAW DFT on slabs in the DFT code, with no zero-point terms. A learned potential proposed the structures, r²SCAN+rVV10 converged them, and any other method is a single point on those. This sort missed our check against the temperatures at which chlorosilanes begin to exchange Cl for F on fluoride powders, which tests only an order. Over 14 cases, the path's highest point over the free reagent in r²SCAN+rVV10 put 16 of 22 like pairs (73%) in the measured order, where the mark was 75% and chance gives 50%. No other reagent or sort of surface was tested. Si(CH₃)₄, which doesn't react, lay above SiCl₄ on 5 of the 5 fluorides that have both values, where the mark was 5 of 6. No single step's measured barrier was found. RPBE has no dispersion term, so can put a state that dispersion binds, as it does a large adsorbed molecule, far too high. The methods' agreement is therefore also counted without it. A search with twice the effort and another seed led DFT to a highest saddle or a product over 0.1 eV lower in 8 of 28 repeated cases (by up to 1.19 eV), and to another sort of outcome in 3. On bare oxides alone, it found a lower one in 4 of 7. "], "members": [{"member": "BCl₃", "note": "F* + BCl₃ → Cl* + BFCl₂. The gas is bound as an adduct, by its B to the surface's F. Once the gas had left, the ligand moved to another atom. Its starting surface may be metastable. Its own record lists a doubt.", "r²SCAN+rVV10": -1.21, "HSE06-D3(BJ)": -1.08, "rev-vdW-DF2": -0.9, "RPBE": 0.09, "ωB97M-V": -1.18}, {"member": "SiCl₄", "note": "No reliable value was found."}, {"member": "TiCl₄", "note": "F* + TiCl₄ → Cl* + TiFCl₃. The gas is bound as an adduct, by its Ti to the surface's F. Its starting surface may be metastable.", "r²SCAN+rVV10": -1.7, "HSE06-D3(BJ)": -1.47, "rev-vdW-DF2": -1.25, "RPBE": 0.2, "ωB97M-V": -1.6}], "agreement": {"margin": 0.03, "all methods but RPBE": {"on_each_member's_sign": {"agree": 2, "disagree": 0}, "on_each_pair's_order": {"agree": 1, "disagree": 0}}, "all methods": {"on_each_member's_sign": {"agree": 0, "disagree": 2}, "on_each_pair's_order": {"agree": 0, "disagree": 1}}, "HSE06-D3(BJ) against r²SCAN+rVV10": {"on_each_member's_sign": {"agree": 2, "disagree": 0}, "on_each_pair's_order": {"agree": 1, "disagree": 0}, "mean_difference": 0.18, "mean_absolute_difference_as_percent_of_the_mean_size": 12.4, "mean_absolute_difference_in_changes_between_members_as_percent_of_their_mean_size": 20.4}, "rev-vdW-DF2 against r²SCAN+rVV10": {"on_each_member's_sign": {"agree": 2, "disagree": 0}, "on_each_pair's_order": {"agree": 1, "disagree": 0}, "mean_difference": 0.38, "mean_absolute_difference_as_percent_of_the_mean_size": 26.1, "mean_absolute_difference_in_changes_between_members_as_percent_of_their_mean_size": 28.6}, "ωB97M-V against r²SCAN+rVV10": {"on_each_member's_sign": {"agree": 2, "disagree": 0}, "on_each_pair's_order": {"agree": 1, "disagree": 0}, "mean_difference": 0.065, "mean_absolute_difference_as_percent_of_the_mean_size": 4.5, "mean_absolute_difference_in_changes_between_members_as_percent_of_their_mean_size": 14.3}, "RPBE against r²SCAN+rVV10": {"on_each_member's_sign": {"agree": 0, "disagree": 2}, "on_each_pair's_order": {"agree": 0, "disagree": 1}, "mean_difference": 1.6, "mean_absolute_difference_as_percent_of_the_mean_size": 110.0, "mean_absolute_difference_in_changes_between_members_as_percent_of_their_mean_size": 122.4}}}]}